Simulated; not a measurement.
{"property": "core-level binding energies and their shifts (XPS)", "surface": "bare Ru(0001)", "species": "H2 (hydrogen), after a reaction on the surface. It is split into 2 × H (bonded to the surface's Ru). Within the adsorbate 1 H–H bond opened.", "structure_from": "r²SCAN+rVV10 in our DFT code relaxed it, after a search with a learned potential. That search was for the whole adsorbate and met this product on the way, so other products may lie lower, and the barrier to it wasn't calculated. In that functional it lies at -1.41 eV from the clean slab and the free adsorbate.", "series": ["Core levels of the products of the adsorption of light diatomic gases on bare Ru(0001), changing the molecule", "Core levels of the products of the adsorption of H2 on the close-packed faces of bare metals, changing the metal", "Core levels of the products of the adsorption of H2 on the metals, nitrides and oxides that meet in selective deposition, changing the surface", "Core levels of the products of the adsorption of H2 on Ru(0001), changing how the surface is ended"], "slab": "The slab was cut from the bulk crystal, with 4 atomic layers. The lowest 2 are held at the bulk's places. Here its cell has 64 Ru and 2 H in all, on 1.01 nm², which makes 0.99 of the added species per nm².", "definition": "A binding energy is the energy that takes one electron out of that atom's core shell, with the other electrons relaxed and the nuclei held, as in the main line of an X-ray photoelectron spectrum (XPS). It counts from the Fermi level. For a shift from a gas, the clean face's work function is added. A shift is this line less the other, so that a positive one is a higher binding energy. Its initial-state part is the change in the depth of the shell's Kohn–Sham level without a hole, and its final-state part is the rest, which is negative where the hole is better screened. Satellites, multiplets and vibrations are left out.", "method": "Plane-wave PAW DFT in VASP 6.6.1, in r²SCAN, RPBE and PBEsol, all on that one structure, with a cutoff of 450 eV, real-space projectors, Gaussian smearing of 0.15 eV, a shifted 3×3 mesh, and the Coulomb kernel cut off across the vacuum. The PAW files are Ru and H. Each energy is the difference of two self-consistent total energies, with and without the hole (ΔSCF). The hole is spherical and has no spin, and the rest of the core is frozen. The runs have no spin. The electron goes to the Fermi level. Our own classical correction, for a charge and its mirror image with the calculated dipole, takes out the repulsion of the hole's periodic images. Charges are Bader's, from critic2, and count the hole's own. They're only a rough guide to a shift, since a hole makes its atom's basin swell, and the border between two atoms of one element moves easily. So a species' gain of Bader electrons overstates what the hole draws from the slab, most of all where its atom is bonded to the surface. A bond here is a distance within about 0.4 Å of the sum of two covalent radii.", "scale": "The calculation gives only differences, so each functional is made to match one measured line of each element, which no shift depends on: Ru 3d5/2 at 280 eV from the Fermi level in ruthenium (as given by the X-Ray Data Booklet).", "known_errors": "Our lab check was on faces of metals, clean and with atoms or small molecules. r²SCAN missed 19 measured shifts of the substrate's own top atoms by 0.07 eV on average, or 20% of their mean size (RPBE by 0.06 eV and PBEsol by 0.06 eV), and by 0.1 at most, and had the right sign in 15 of the 15 of 0.2 eV or more. It missed 34 binding energies by 0.20 eV on average, or 0.05% (RPBE by 0.26 eV and PBEsol by 0.27 eV), and by 0.7 at most. In a change of those from one species or surface to another it missed by 0.29 eV, or 23% of the changes' mean size. That met our own marks. On the molecules by which we chose the PAW files, r²SCAN's shifts differed on average from those of all-electron PySCF, whose whole core relaxes, by 0.34 eV for Ru (5%; 3 molecules; 0.07 eV in the final-state part alone). In tests on Al, Cu or Ru, a line moved by 0.02 eV on average and 0.07 at most with the holes twice as far apart, at the same coverage (6 holes, in PBEsol); by 0.01 eV on average and 0.02 at most with a finer k-mesh (6 holes, in PBEsol); by 0.04 eV on average and 0.14 at most with a cutoff of 600 eV and exact projectors (6 holes, in r²SCAN). At the top of a tall species the holes' distance moved one by 0.11 eV. No thicker slab of a metal was tested. No shift of a surface species from a free molecule was checked against measurements, and such a one also has the error of the face's vacuum level. The lines are for this coverage, and include the field of the species in the other cells. In three PBEsol tests outside metals, a quarter of the coverage moved a line by 0.14 to 0.37 eV, or 14 to 27% of the species' change to the vacuum level. A line also depends on its structure: bonds 0.02 Å shorter moved one molecule's Hf 4f by 0.22 eV.", "substrate": {"about": "Its own lines are of a hole in a supercell of 96 atoms of the bulk crystal, at the slab's calculated lattice. The scales' crystals have lattices of their own, so even a pure metal's line can differ a little from the one that sets its scale.", "binding_energy_eV": {"Ru 3d5/2": {"r²SCAN": 279.99, "RPBE": 280.0, "PBEsol": 279.99}}, "clean_face's_work_function_eV": {"r²SCAN": 5.05, "RPBE": 4.87, "PBEsol": 5.17}, "work_function_with_the_species_in_r²SCAN_eV": 5.05}, "lines": [{"line": "Ru 3d5/2", "atom": "Ru1", "which_is": "surface Ru bonded to 2 H and 9 Ru", "atoms_like_it_with_itself": 1, "bond_lengths_ang": {"H": [1.89, 1.89], "Ru": "2.61 to 2.74"}, "height_over_the_clean_face's_outermost_heavy_atom_ang": 0.0, "binding_energy_eV": {"r²SCAN": 279.72, "RPBE": 279.73, "PBEsol": 279.73}, "shifts": [{"from": "the substrate's own line", "eV": {"r²SCAN": -0.27, "RPBE": -0.26, "PBEsol": -0.26}, "initial-state_part_in_r²SCAN_eV": -0.2, "final-state_part_in_r²SCAN_eV": -0.07}], "in_r²SCAN": {"bader_charge_without_and_with_the_hole_e": [0.1, -0.2], "correction_for_the_hole's_images_already_included_eV": 0.0}}, {"line": "Ru 3d5/2", "atom": "Ru2", "which_is": "surface Ru bonded to H and 9 Ru", "atoms_like_it_with_itself": 4, "bond_lengths_ang": {"H": [1.88], "Ru": "2.59 to 2.73"}, "height_over_the_clean_face's_outermost_heavy_atom_ang": 0.0, "binding_energy_eV": {"r²SCAN": 279.68, "RPBE": 279.68, "PBEsol": 279.69}, "shifts": [{"from": "the substrate's own line", "eV": {"r²SCAN": -0.32, "RPBE": -0.31, "PBEsol": -0.3}, "initial-state_part_in_r²SCAN_eV": -0.25, "final-state_part_in_r²SCAN_eV": -0.07}], "in_r²SCAN": {"bader_charge_without_and_with_the_hole_e": [0.02, -0.26], "correction_for_the_hole's_images_already_included_eV": 0.0}}], "agreement_of_the_functionals": {"shifts_whose_sign_they_agree_on": 2, "shifts_whose_sign_they_disagree_on": 0, "their_mean_span": "0.01 eV, or 5% of the shifts' mean size"}, "clean_face's_top_atoms'_binding_energies_in_r²SCAN_eV": ["Ru bonded to 9 Ru, 0.0 Å deep: 279.65", "Ru bonded to 12 Ru, 2.0 Å deep: 280.16"], "structure": {"about": "In Å, with z along the outward normal. The atoms with lines are numbered, and the rest of the species and the slab's nearest atoms follow.", "cell_ang": [[10.788, 0.0, 0.0], [-5.394, 9.343, 0.0], [0.0, 0.0, 18.0]], "atoms": ["Ru1 0.00 0.00 0.00", "Ru2 -1.37 -2.35 -0.03", "H -1.37 -0.79 1.03", "H 0.00 1.58 1.03", "Ru -2.71 -1.55 -2.09", "Ru -1.36 -3.89 -2.10", "Ru -0.02 -1.55 -2.10", "Ru -1.36 0.79 -2.08", "Ru 1.34 0.79 -2.10", "Ru -0.02 -4.66 -0.05", "Ru 1.34 -2.33 -0.05", "Ru -2.72 -4.66 -0.05", "Ru 2.68 0.00 -0.05", "Ru -4.07 -2.33 -0.05", "Ru 1.35 2.36 -0.03", "Ru -2.74 0.01 -0.02", "Ru -1.38 2.37 -0.02"]}, "run_times": ["the ground state of a slab in VASP, in PBEsol and then RPBE and then r²SCAN (66 atoms): 1,088 s on 16 vCPUs (Intel Xeon).", "a core hole of a slab in VASP, in PBEsol and then RPBE and then r²SCAN, 2 runs (66 atoms): 1,098 to 1,578 s each on 16 vCPUs (AMD EPYC)."]}